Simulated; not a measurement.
{"formula": "MnGa2TeSe3", "space_group": "P1", "property": "band gap and magnetic moments under pressure", "method": {"name": "r²SCAN+rVV10, from cells of slightly less and more volume with the shape and atoms relaxed, at 0 K", "program": "dft", "known_error": "In our tests of r²SCAN on nine mostly stiff crystals without moments, the gap's dE/d ln V was on average 1.0 eV from the measured one and its dE/dP 7 meV per GPa, though a soft crystal's error per GPa can be many times that, and those tests say nothing of a magnet's slopes."}, "notes": ["The slopes leave out spin–orbit coupling, which can change them.", "The remaining notes are on the crystal's structure and ground state.", "Without a U, the gap in r²SCAN+rVV10 of a compound with moments on an open d shell can be several times too narrow.", "r²SCAN+rVV10 can choose the wrong magnetic order, or give one to a crystal that really has none."], "caution": "Some of these results are doubtful; see the notes after them.", "structure": {"cell": {"a": 5.723, "b": 5.824, "c": 6.787, "alpha": 113.96, "beta": 114.34, "gamma": 90.85}, "sites": [["Mn", "1a", 0, 0, 0], ["Ga", "1a", 0.5281, 0.4875, 0.012], ["Ga", "1a", 0.7842, 0.2587, 0.5209], ["Te", "1a", 0.3974, 0.8602, 0.2925], ["Se", "1a", 0.156, 0.1219, 0.7491], ["Se", "1a", 0.626, 0.6048, 0.7459], ["Se", "1a", 0.9085, 0.3944, 0.2776]], "relaxed_in": "r²SCAN+rVV10", "starting_structure": "a calculated one from the Open Quantum Materials Database"}, "values": {"gap_slope_with_pressure_meV_per_GPa": -46.1, "gap_slope_with_log_volume_eV": 1.78, "least_direct_gap_slope_with_log_volume_eV": null, "log_moment_slope_with_log_volume": 0.07, "hydrostatic_bulk_modulus_GPa": 38.7}, "ground_state": {"method": "r²SCAN+rVV10", "program": "dft", "energy_above_hull_meV_per_atom": 15, "band_gap_eV": 1.82, "band_gap_with_spin_orbit_eV": 1.75, "magnetic_order": "antiferromagnetic"}, "notes_on_the_results": {"notes": ["With 2% less and more volume (steps of 0.02 in ln V), and the shape and atoms relaxed, in the same magnetic order, the pressure changes by +0.81 and −0.74 GPa, which is a bulk modulus of 38.7 GPa. Each 1% of volume changes a by 0.37%, b by 0.39% and c by 0.22%, and the angles too.", "The r²SCAN+rVV10 gap changes by −37 meV when squeezed and by +34 meV when stretched, so dE/d ln V is 1.78 eV and dE/dP is −46.1 meV per GPa.", "The least direct gap changes by +32 meV when squeezed and by −40 meV when stretched. Those make no single slope. The squeezed side alone gives a dE/d ln V of −1.59 eV and the stretched side −1.99, and neither counts as a result.", "The integral of the spin density's size, which is 0.71 μB per atom, changes by −0.15% when squeezed and by +0.14% when stretched, so d ln m/d ln V is 0.07."]}, "run_times": {"this_property": ["r²SCAN+rVV10 relaxation in a fixed cell, 9 runs (14 atoms, 126 k-points, spin-polarised): from 86 s (3 steps) to 5.0 min (5 steps) on 16 vCPUs, summing to 21 min.", "r²SCAN+rVV10 single point with band energies, 3 runs (14 atoms, 126 k-points, bands at 62 k-points, spin-polarised): 35 to 42 s each on 16 vCPUs (AMD EPYC), summing to 1.9 min.", "Together these used 6.0 vCPU-hours."]}}